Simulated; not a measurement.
{"formula": "BaNbO3", "space_group": "P6_3/mmc", "property": "Seebeck coefficient against doping and temperature", "of": {"carriers": "electrons"}, "method": {"name": "Boltzmann equation at a constant relaxation time, on HSE06's bands with spin–orbit coupling, as our own script fitted them to its levels and r²SCAN's", "program": "The DFT code and BoltzTraP2 26.3.1", "known_error": "In our tests on five undoped semimetals at 300 K, it had the wrong sign in two, and missed the measured coefficients by 8 to 79 μV/K, while it gave another, Fe₂VAl, a false gap of about 1 eV. In later tests with the DFT code on ScAs and WSi₂, whose bands overlap by over 1 eV, it had the right signs, and missed their small coefficients by up to 7 μV/K. In our tests on 16 doped crystals with gaps under 1 eV in r²SCAN, it missed 66 measured coefficients by 20 μV/K in the median, and nine in ten by under 70. Our checks add no k-points between the lines that a note describes, so a value can occasionally be off by several times what they show, above all where many bands cross near an edge, as in a supercell."}, "notes": ["Each mass is that of one parabolic band with as many electrons and the same conductivity or Seebeck coefficient. Those are of the electrons alone, and count the undoped crystal's own among them.", "The values without an axis are for grains of all orientations side by side.", "While one sign of carrier conducts, the coefficient depends on how the relaxation time changes with energy, and not on its length. The second set of values has scattering in proportion to the density of states, which in doped crystals missed measurements by more, nearly always falling short, and sometimes had the wrong sign.", "Doping only moves the Fermi level in the static crystal's bands, which is crude at 10²¹ per cm³. Phonon drag and polarons are left out, and whether the crystal can be so doped or so heated isn't calculated."], "caution": "Some of these results are doubtful; see the notes after them.", "structure": {"cell": {"a": 5.976, "c": 9.415}, "sites": [["Ba", "2a", 0, 0, 0], ["Ba", "2c", "1/3", "2/3", 0.25], ["Nb", "4f", "1/3", "2/3", 0.6188], ["O", "6g", 0.5, 0, 0], ["O", "6h", 0.8264, 0.6528, 0.25]], "relaxed_in": "r²SCAN", "starting_structure": "a calculated one from the Open Quantum Materials Database"}, "values": {"net_doping_per_cm3": [1e+18, 1e+19, 1e+20, 1e+21], "seebeck_coefficient_microvolt_per_K": {"300 K": [-530, -336, -170, -55], "600 K": [-644, -451, -261, -104], "900 K": [-122, -483, -317, -142]}, "seebeck_coefficient_with_scattering_by_density_of_states_microvolt_per_K": {"300 K": [-447, -254, -101, -27], "600 K": [-562, -369, -187, -56], "900 K": [-81, -406, -242, -83]}, "seebeck_coefficient_by_axis_microvolt_per_K": {"a": {"300 K": [-529, -335, -171, -57], "600 K": [-650, -454, -264, -108], "900 K": [-539, -511, -322, -148]}, "c": {"300 K": [-532, -338, -166, -46], "600 K": [-616, -440, -248, -83], "900 K": [390, -360, -292, -110]}}, "conductivity_over_relaxation_time_1e18_per_ohm_m_s": {"300 K": [0.025, 0.25, 2.4, 23], "600 K": [0.024, 0.24, 2.3, 22], "900 K": [0.067, 0.23, 2.2, 21]}, "conductivity_over_relaxation_time_by_axis_1e18_per_ohm_m_s": {"a": {"300 K": [0.03, 0.3, 2.9, 28], "600 K": [0.029, 0.29, 2.9, 28], "900 K": [0.056, 0.28, 2.8, 26]}, "c": {"300 K": [0.014, 0.14, 1.4, 12], "600 K": [0.013, 0.13, 1.3, 11], "900 K": [0.091, 0.13, 1.1, 9.3]}}, "undoped_seebeck_coefficient_microvolt_per_K": {"600 K": 187, "900 K": 111}, "undoped_seebeck_coefficient_with_scattering_by_density_of_states_microvolt_per_K": {"600 K": 139, "900 K": 128}, "undoped_seebeck_coefficient_by_axis_microvolt_per_K": {"a": {"600 K": -572, "900 K": -448}, "c": {"600 K": 688, "900 K": 506}}, "undoped_conductivity_over_relaxation_time_1e18_per_ohm_m_s": {"600 K": 0.0025, "900 K": 0.067}, "undoped_conductivity_over_relaxation_time_by_axis_1e18_per_ohm_m_s": {"a": {"600 K": 0.0015, "900 K": 0.042}, "c": {"600 K": 0.0044, "900 K": 0.12}}, "undoped_carriers_of_each_sign_per_cm3": {"600 K": 4.1e+16, "900 K": 1.2e+18}, "fermi_level_above_the_conduction_band_bottom_eV": {"300 K": [-0.09, -0.03, 0.05, 0.22], "600 K": [-0.24, -0.12, 0.01, 0.21], "900 K": [-0.38, -0.25, -0.06, 0.18]}, "conductivity_mass_in_electron_masses": {"300 K": [1.1, 1.1, 1.2, 1.2], "600 K": [1.2, 1.2, 1.2, 1.3], "900 K": [1.3, 1.3, 1.3, 1.4]}, "seebeck_mass_in_electron_masses": {"300 K": [1.3, 1.4, 1.6, 1.9], "600 K": [1.7, 1.7, 1.7, 1.9], "900 K": [1.8, 1.8, 1.8, 1.9]}, "highest_power_factor_over_relaxation_time_1e10_W_per_m_K2_s": {"300 K": 8.4, "600 K": 24, "900 K": 42}, "doping_at_that_power_factor_per_cm3": {"300 K": 3e+20, "600 K": 7e+20, "900 K": 1e+21}, "seebeck_coefficient_at_that_power_factor_microvolt_per_K": {"300 K": -107, "600 K": -128, "900 K": -142}, "gap_of_these_bands_eV": 0.84}, "ground_state": {"method": "r²SCAN", "program": "dft", "energy_above_hull_meV_per_atom": 79, "magnetic_order": "none"}, "notes_on_the_results": {"notes": ["The bands are r²SCAN's, corrected by a fit to HSE06's own levels at 36 k-points. Near the edges the fit misses a point that is left out of it by about 2 meV, on average.", "The bands have a gap of 0.84 eV, against a gap of 0.07 eV in r²SCAN with spin–orbit coupling. HSE06 was made self-consistent on a thin k-mesh, which can widen a narrow gap by about 0.05 eV.", "Within 0.3 eV of their bottom, the conduction bands have minima at Γ (one valley), at Γ (one valley, 0.06 eV higher) and at A (one valley, shared by 2 bands, 0.26 eV higher). Valleys with a barrier of under 15 meV between them count as one. Where two bands cross, the interpolation can make the crossing look like a valley.", "The sums count the calculated bands' states within 1.2 eV of the band edges, with BoltzTraP2's limit on the Fermi function's argument (fd._FD_XMAX) set to 60. For the second set, our script finds the mean squared velocity at each energy in bins of 0.005 meV, on up to eight randomly shifted k-meshes.", "BoltzTraP2 interpolated the bands from 387 k-points that symmetry leaves distinct, and misses further points near the edges by about 2 meV. The crystal's lattice planes lie up to 9.4 Å apart, so each k-point near a band edge was put on a line of 16 across the zone, at right angles to those planes. As a check, the sums were repeated with lines of half as many, and with a Fourier series that is smoother from one line to the next, each time with other random shifts. That changes the given tables of Seebeck coefficients and conductivities by 3% or less, with a coefficient's size taken as at least 86 μV/K and at most 500.", "The undoped crystal's own electrons and holes change the coefficient by 10 μV/K or more up to 10¹⁹ per cm³ at 900 K, and the second set's often at heavier doping and lower temperature too. Those values hang on the gap, and on giving electrons and holes the same relaxation time.", "The undoped values hang on the gap, and the coefficient above all on the assumption that electrons and holes have the same relaxation time. At 600 K they hold only for a perfect crystal, since a real one's defects can outnumber so few carriers. At 300 K so few carriers cross the gap that they aren't given.", "The highest power factor is sought among the dopings of 10¹⁷ to 10²¹ per cm³ that give the coefficient the carriers' own sign, and leave the Fermi level within 0.5 eV of the gap. At 900 K it is still rising at one of those limits.", "The remaining notes are on the crystal's structure and ground state.", "The crystal lies 79 meV per atom above another structure of this formula, one from the Materials Project in space group Pm-3m.", "In r²SCAN, a gap as narrow as this crystal's is often half the real one, or less."]}, "run_times": {"this_property": ["r²SCAN+SOC single point with band energies, 5 runs (20 atoms, 75 k-points): from 6 s (bands at 6 k-points) to 71 s (bands at 56 k-points) on 16 vCPUs, summing to 2.6 min.", "Gaussian-process model of a hybrid's correction to the bands, 3 runs: 1 s each on 4 vCPUs (Intel Xeon), summing to 3 s.", "HSE06+SOC single point with band energies, 3 runs (20 atoms, 18 k-points, light settings): from 58 s (bands at 9 k-points) to 73 s (bands at 12 k-points) on 32 vCPUs (AMD EPYC), summing to 3.2 min.", "r²SCAN+SOC single point with band energies, 3 runs (20 atoms, 75 k-points): from 71 s to 1.8 min (both of those: bands at 88 k-points) on 16 vCPUs (Intel Xeon), summing to 4.5 min.", "BoltzTraP2, band interpolation and Boltzmann transport, 3 runs (20 atoms, 6 bands): from 9 s to 9 s (both of those: 387 irreducible k-points) on 4 vCPUs (AMD EPYC), summing to 27 s.", "BoltzTraP2, band interpolation and search for valleys (20 atoms, 6 bands, 130 irreducible k-points): 2 s on 4 vCPUs (AMD EPYC).", "Together these used 3.6 vCPU-hours."]}}